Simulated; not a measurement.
{"formula": "C11H8Br3HgN3O", "space_group": "C2/m", "property": "effective masses", "method": {"name": "r²SCAN+rVV10 without spin–orbit coupling or phonons, as the bare bands' conductivity masses, averaged over each edge's carriers at 300 K", "program": "The DFT code and BoltzTraP2 26.3.1"}, "notes": ["A carrier's mass is the harmonic mean over directions.", "The distance to the next band is the least at one k-point, among the states within 0.1 eV of the edge.", "A density-of-states mass gives the effective density of states at 300 K, and can lie under the conductivity mass where a band isn't parabolic.", "Spin–orbit coupling on its heavy atoms can change the masses markedly.", "Values are capped at 50 mₑ. A heavier mass is only rough, and the interpolation's noise can make it far too light.", "Coordinates of k are in the reciprocal axes of the conventional cell.", "The remaining notes are on the crystal's structure and ground state.", "In a crystal of molecules, the gap in r²SCAN+rVV10 was typically 35 to 45% narrower than by G₀W₀ in our tests."], "structure": {"cell": {"a": 13.256, "b": 6.418, "c": 17.012, "beta": 103.19}, "sites": [["Hg", "4i", 0.1529, 0, 0.4579], ["C", "4i", 0.135, 0, 0.8563], ["C", "4i", 0.1457, 0, 0.9394], ["C", "4i", 0.1985, 0, 0.1228], ["C", "4i", 0.197, 0, 0.2698], ["C", "4i", 0.2205, 0, 0.8216], ["C", "4i", 0.2454, 0, 0.9895], ["C", "4i", 0.2537, 0, 0.2104], ["C", "4i", 0.3185, 0, 0.8728], ["C", "4i", 0.3323, 0, 0.9558], ["C", "4i", 0.3487, 0, 0.3666], ["C", "4i", 0.4044, 0, 0.3065], ["O", "4i", 0.1039, 0, 0.1024], ["N", "4i", 0.2458, 0, 0.3478], ["N", "4i", 0.2656, 0, 0.0734], ["N", "4i", 0.3572, 0, 0.2292], ["H", "4i", 0.0576, 0, 0.8179], ["H", "4i", 0.0781, 0, 0.9647], ["H", "4i", 0.1131, 0, 0.2546], ["H", "4i", 0.2114, 0, 0.7567], ["H", "4i", 0.3413, 0, 0.1031], ["H", "4i", 0.3871, 0, 0.4301], ["H", "4i", 0.4093, 0, 0.9949], ["H", "4i", 0.4884, 0, 0.3219], ["Br", "4i", 0.0284, 0, 0.6208], ["Br", "4i", 0.3098, 0, 0.5729], ["Br", "4i", 0.4381, 0, 0.8291]], "relaxed_in": "r²SCAN+rVV10", "starting_structure": "a measured one from the Crystallography Open Database"}, "values": {"electron_mass_mₑ": 3.9, "electron_masses_by_direction_mₑ": {"at 3° from a": 2.6, "along b": 3.0, "at 3° from the normal to the ab plane": 20}, "electron_density_of_states_mass_mₑ": 3.4, "effective_density_of_conduction_states_at_300_K_per_cm3": 1.6e+20, "conduction_bottom_at": "Γ", "distance_to_the_next_conduction_band_eV": 0.01, "hole_mass_mₑ": 6.2, "hole_masses_by_direction_mₑ": {"along b": 2.1, "along a": "over 50", "normal to the ab plane": "over 50"}, "hole_density_of_states_mass_mₑ": 7.0, "effective_density_of_valence_states_at_300_K_per_cm3": 4.7e+20, "valence_top_at": "zone-boundary point k = (1, 0, −0.5)", "distance_to_the_next_valence_band_eV": 0.17}, "ground_state": {"method": "r²SCAN+rVV10", "program": "dft", "energy_above_hull_meV_per_atom": 271, "magnetic_order": "none"}, "notes_on_the_results": {"notes": ["Holes, whose edge lies at the zone-boundary point k = (1, 0, −0.5): 2.07 mₑ along b, 240 along a and over 100000 normal to the ab plane, with a harmonic mean of 6.16. Their density-of-states mass, with all bands and valleys, is 7.04 mₑ. At the edge's own wavevector, the next band lies 0.33 eV lower. Among the states within 0.1 eV of the edge, that vertical distance falls to about 0.17 eV."], "on_the_method": {"known_error": "We have no test on crystals of molecules or on bands as narrow as its electrons' and holes', whose masses depend strongly on the functional, and whose real carriers often hop as small polarons."}}, "run_times": {"this_property": ["r²SCAN+rVV10 single point with band energies, 5 runs (54 atoms, 15 k-points): from 23 s (bands at 32 k-points) to 2.3 min (bands at 320 k-points) on 16 vCPUs (Intel Xeon), summing to 6.2 min.", "BoltzTraP2, band interpolation and Boltzmann transport (54 atoms, 7 bands, 210 irreducible k-points): 4 s on 4 vCPUs (AMD EPYC).", "Together these used 99 vCPU-minutes."]}}